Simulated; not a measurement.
{"formula": "Mg2HgS3", "space_group": "Fdd2", "property": "point defect", "of": {"defect": "interstitial Mg"}, "method": {"name": "HSE06 supercell at one k-point, with the atoms held where r²SCAN left them after a search in PBEsol, and corrected for its size", "program": "VASP 6.6.1, with our DFT code for the band gap and the permittivities, and pydefect 0.10.1 for the correction"}, "notes": ["Charges from +2 to 0 were calculated, in a supercell of 72 atoms whose images lie 11.5 Å apart. There, at one mean-value k-point, away from Γ, VASP relaxed nine defect structures with PBEsol, and then, with r²SCAN, the best at each charge that the defect held. A relaxation stops, often at its first step in the second functional, once it is predicted to gain under 4 meV more in the first or 8 meV in the second, and that gain is counted. One that runs out of steps may have up to 50 meV left. The size correction (after Kumagai and Oba) uses a static permittivity of 9.1 to 9.9 by axis.", "VASP then ran HSE06 on four of the defect's structures and on the perfect cell, with the atoms held. Those are the states that were stable in r²SCAN or might become so, and the hybrid hasn't tested any other charge. The valence-band top is the perfect cell's highest level, moved by r²SCAN's step from its k-point to the true top, and the gap of 2.7 eV is HSE06's by our DFT code. These values leave out spin–orbit coupling, which hardly changes the ground state's gap.", "Only its likeliest places were calculated, so a lower one may have been missed. Only the nearest neighbours are listed, so longer bonds may be left out.", "The remaining notes are on the crystal's structure and ground state.", "The gap in r²SCAN is typically 20 to 30% too narrow, by our tests."], "caution": "Some of these results are doubtful; see the notes after them.", "values": {"host_band_gap_eV": 2.75, "stable_charges": null, "transition_levels": [{"charges": "+2/0", "above_valence_band_eV": null, "below_conduction_band_eV": null}]}, "structure": {"cell": {"a": 8.116, "b": 24.353, "c": 11.504}, "sites": [["Mg", "8a", 0, 0, 0], ["Mg", "8a", 0, 0, 0.4986], ["Mg", "16b", 0.0015, 0.1657, 0.4978], ["Hg", "16b", 0.0004, 0.3312, 0.4989], ["S", "16b", 0, 0.2455, 0.3684], ["S", "16b", 0.0102, 0.0811, 0.875], ["S", "16b", 0.0092, 0.4173, 0.8775]], "relaxed_in": "r²SCAN", "starting_structure": "a calculated one from the Alexandria database"}, "ground_state": {"method": "r²SCAN", "program": "our DFT code", "energy_above_hull_meV_per_atom": 34, "magnetic_order": "none"}, "notes_on_the_results": {"notes": ["As the Fermi level rises through the gap, the defect's charge seems to go from +2 to 0. (+2/0) isn't settled: at a charge of +1, the study in r²SCAN, with self-interaction taken out, traps its electron, and the hybrid binds it less than that study does, and by under 0.6 eV if at all, on a structure from that study. Whatever that state's energy, the charges +2 and 0 cross 2.38 eV above the valence-band top and 0.36 eV below the conduction-band bottom. The charge of 0 may not be stable at all, since the state at a charge of +1 may lie lower. No negative state was found to be stable in the gap.", "Counting from the valence-band top, the study from r²SCAN's energies, in the same gap, has (+2/+1) at 1.97 eV; (+1/0) unsettled at 2.56 eV. That study's energy at a charge of +1 isn't plain r²SCAN's, whose self-interaction tends to spread a carrier. The trapped electron's energy is taken from its orbital, as calculated in the same structure without that carrier. Not all of that study's levels are settled.", "At a charge of +2, it has 4 S at 2.37 to 2.43 Å. At a charge of 0, it has 4 S at 2.45 to 2.63 Å and 1 Hg at 2.60 Å, and one Hg atom has moved 1.0 Å off its site.", "With self-interaction taken out, the study in r²SCAN traps an electron 0.77 eV from the conduction-band bottom, at a charge of +1. Methods can differ by half an eV or more on such a carrier, even on one structure.", "No run was made at a negative charge, since the search stops where PBEsol shows no level of the defect's own for more electrons, so such a state isn't ruled out.", "These further numbers aren't settled. A state at a charge of +1 isn't counted, since a carrier is bound less than in r²SCAN with its self-interaction taken out. If it is counted, then by HSE06's own states, at +2, +1 and 0, the metastable (+2/+1) lies 0.24 eV below the conduction-band bottom.", "HSE06 often makes so wide a gap too narrow, by a few tenths of an eV or, in the widest, by over 2 eV, so levels may lie further from one edge or both than is given, and one just inside the true gap may be missed."], "on_the_method": {"known_error": "This sort of defect wasn't checked systematically, but donors' levels deeper than 0.1 eV were 0.3 eV from measured ones on average, and anion vacancies' 0.5 eV."}}, "run_times": {"this_property": ["Our DFT code, r²SCAN single point (24 atoms, 25 k-points): 18 s on 4 vCPUs (AMD EPYC).", "Our DFT code, HSE06 single point (24 atoms, 25 k-points): 1.7 min on 32 vCPUs (AMD EPYC).", "Our DFT code, r²SCAN single point with band energies (24 atoms, 32 k-points, bands at 4 k-points): 32 s on 4 vCPUs (AMD EPYC).", "Our DFT code, r²SCAN DFPT Γ-point phonons, permittivity and Born charges with their ground state (24 atoms, 32 k-points, further k-points of its own for the field's response): 3.4 min on 16 vCPUs (AMD EPYC).", "pydefect, finite-size charge corrections, 14 runs: 2 to 5 s each on 4 vCPUs (AMD EPYC), summing to 39 s.", "Its runs, timed or not, include those on the perfect crystal, and the semilocal search for the defect's structures."]}}